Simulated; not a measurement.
{"formula": "Rh2S3", "space_group": "Pbcn", "property": "relaxed structure and ground state", "method": {"name": "LDA", "program": "dft", "in_general": "The crystal is relaxed with density functional theory in a plane-wave PAW code, using LDA, the local density approximation, with spin. DFT starts from a learned potential's guess (PET-MAD or PET-OMat) where that lies near the starting structure, and from the starting structure too where the guess goes far. A few collinear magnetic orders are tried wherever a moment survives, and the relaxation keeps the starting symmetry unless such an order lowers it. All this is at 0 K, for perfectly ordered crystals, without zero-point energy, spin–orbit coupling, a Hubbard U or long-range dispersion forces.", "caveats": ["Its PAW files were made for PBE, and in tests two programs' LDA formation energies typically differed by 0.01 eV per atom, and by 0.02 in oxides."]}, "values": {"volume_Å3_per_atom": 15.0, "density_g_per_cm3": 6.69, "formation_energy_eV_per_atom": -0.651, "band_gap_eV": 0.23, "least_direct_gap_eV": 0.24, "magnetic_order": "none"}, "structure": {"cell": {"a": 8.363, "b": 5.925, "c": 6.055}, "sites": [["Rh", "8d", 0.1078, 0.2487, 0.032], ["S", "4c", 0, 0.5459, 0.25], ["S", "8d", 0.1516, 0.1095, 0.393]], "relaxed_in": "LDA", "starting_structure": "a measured one from the Crystallography Open Database", "before_relaxation": {"space_group": "Pbcn", "cell": {"a": 8.462, "b": 5.985, "c": 6.138}, "sites": [["Rh", "8d", 0.1065, 0.2483, 0.0338], ["S", "4c", 0, 0.5475, 0.25], ["S", "8d", 0.1518, 0.1094, 0.393]]}}, "measured": ["Measured at an unlisted temperature: a = 8.462 Å, b = 5.985 Å and c = 6.138 Å (Parthé et al., Acta Crystallographica, 1967; COD 9007492). The relaxed volume is 3.5% smaller. In the measured cell, the relaxed fractional coordinates put every atom within 0.02 Å of its measured place."], "notes_on_the_results": {"notes": ["Relaxed Rh₂S₃: space group Pbcn, 20 atoms in the primitive cell, 15.00 Å³ per atom, 6.69 g/cm³", "Neighbours: Rh has 6 S at 2.28 to 2.38 Å [RhS₆ octahedron, angles 79 to 109°]. S1 has 4 Rh (2 at 2.28 and 2 at 2.38 Å). S2 has 4 Rh (1 at 2.31, 1 at 2.34 and 2 at 2.36 Å). The shortest Rh–Rh distance is 3.20 Å.", "Formation energy: −0.651 eV per atom, from fcc Rh (space group Fm-3m) and orthorhombic S₈ (space group Fddd).", "Magnetism: no moments survive from a start with parallel spins.", "Band gap (LDA): 0.23 eV, indirect, from Γ to a point near k = (0, 0.17, 0). At their nearest, the two edges' k-points lie 0.18 Å⁻¹ apart. The least direct gap is 0.24 eV, at Γ. Here k is in the reciprocal axes of the conventional cell."]}, "run_times": {"this_calculation": ["LDA single point, 5 runs (20 atoms): from 2 s (36 k-points, light settings) to 13 s (36 k-points, spin-polarised) on 4 vCPUs (AMD EPYC), summing to 42 s.", "LDA relaxation (20 atoms, 72 k-points, 5 steps): 14 s on 16 vCPUs (AMD EPYC).", "LDA single point with band energies (20 atoms, 72 k-points, bands at 108 k-points): 8 s on 16 vCPUs (AMD EPYC).", "LDA single point with band energies (20 atoms, 72 k-points, bands at 11 k-points): 10 s on 4 vCPUs (AMD EPYC).", "Together these used 9.3 vCPU-minutes."]}}